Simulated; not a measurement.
{"formula": "KPdH2Cl8", "space_group": "P-1", "property": "magnetic ground state among collinear orders", "method": {"name": "r²SCAN+rVV10", "program": "dft", "known_error": "On insulators without a U in our tests, it told rightly whether a magnet has a net moment or is an antiferromagnet in 124 of 135, missed measured ordered moments by 0.4 μB on average, and gave an order to 9 of 22 that really have none. Its competing phases and elements may have used any of our builds. Put on one zero, their energies agreed within 0.13 meV per atom in nine of ten, but about one magnetic run in fifty ended in another state."}, "notes": ["The moments are spins alone, and a site's is that within a sphere whose radius is about 0.4 of its atom's shortest bond.", "A label such as Cl2 counts that element's sites, in the structure's order.", "Where the moments lie on non-metals, the gap in r²SCAN+rVV10 can be far narrower than a hybrid functional's."], "caution": "Some of these results are doubtful; see the notes after them.", "structure": {"cell": {"a": 5.894, "b": 6.053, "c": 8.463, "alpha": 82.47, "beta": 84.39, "gamma": 67.4}, "sites": [["K", "1a", 0, 0, 0], ["Pd", "1b", 0, 0, 0.5], ["H", "2i", 0.1816, 0.3163, 0.1717], ["Cl", "2i", 0.1443, 0.6903, 0.7027], ["Cl", "2i", 0.2629, 0.7501, 0.3177], ["Cl", "2i", 0.2851, 0.1538, 0.5546], ["Cl", "2i", 0.3328, 0.3159, 0.0462]], "relaxed_in": "r²SCAN+rVV10", "starting_structure": "a calculated one from the Alexandria database"}, "values": {"magnetic_order": "ferromagnetic", "kind_of_order_is_decided_in_this_method": false, "net_moment_μB_per_formula_unit": 1.0, "magnetisation_T": 0.042, "site_moments_μB": {"Cl2": 0.03, "Cl3": 0.34}, "list_of_orders": [{"order": "spins opposed in none of the Cl3–Cl3 pairs at 4.30 Å, none at 4.64 Å and all at 7.95 Å", "energy_meV_per_magnetic_atom": 0.0}, {"order": "parallel spins", "energy_meV_per_magnetic_atom": 0}, {"order": "spins opposed in all of the Cl3–Cl3 pairs at 4.30 Å, none at 4.64 Å and all at 7.95 Å", "energy_meV_per_magnetic_atom": 0.2}, {"order": "spins opposed in all of the Cl3–Cl3 pairs at 4.30 Å, none at 4.64 Å and none at 7.95 Å", "energy_meV_per_magnetic_atom": 0.2}]}, "ground_state": {"method": "r²SCAN+rVV10", "program": "dft", "energy_above_hull_meV_per_atom": 79}, "notes_on_the_results": {"notes": ["By their coarse meshes of k-points, the list's energies can be several meV off.", "The crystal's strongest bonds, judged by their lengths, formed layers before its relaxation, and now form a three-dimensional network.", "The magnetic order is undecided, since the lowest states are too close to rank with confidence. One of them has opposed spins and no net moment, and the values are for another.", "This is the lowest state found from 22 collinear starts. The list's distances and energies, per magnetic atom, are from rougher runs with fewer k-points, on the structure relaxed from parallel spins. With the full k-points, and relaxed only where that promised a gain, the best other state lies within 0.1 meV per magnetic atom of it. In the rougher runs, an opposed order at +0.2 meV per magnetic atom has a gap in r²SCAN+rVV10 that is 0.06 eV wider than parallel spins'. The list leaves out further states, from +2.0 up. The atoms that count as magnetic here are 1/4 of the Cl."]}}